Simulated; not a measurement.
{"formula": "LaRuH5", "space_group": "Immm", "property": "relaxed structure and formation energy", "method": {"name": "r²SCAN", "program": "dft", "known_error": "On compounds other than oxides and halides in our tests, it missed measured formation enthalpies by 0.06 eV per atom and volumes by 1.6% on average. Its competing phases and elements may have used any of our builds. Put on one zero, their energies agreed within 0.13 meV per atom in nine of ten, but about one magnetic run in fifty ended in another state."}, "notes": ["A learned potential took the relaxation's first steps, and DFT finished it. No distortion of lower symmetry was looked for, except any that an order of spins or orbitals brings, so the crystal may be unstable against one.", "The hull is built from a list of measured and predicted phases of these elements, in the same method. Most of those were relaxed by a learned potential and then loosely by DFT, which in a few left the potential's cell as it was.", "In our tests the cohesive energies of 22 transition metals missed by 0.4 eV per atom on average, and a compound carries its elements' errors in proportion.", "The formation energy leaves out zero-point energy, which matters with so much hydrogen.", "A label such as H1 counts that element's sites, in the structure's order.", "The formation energy is relative to double hcp La, hcp Ru and H₂ molecules."], "caution": "Some of these results are doubtful; see the notes after them.", "structure": {"cell": {"a": 3.709, "b": 5.182, "c": 6.998}, "sites": [["La", "2a", 0, 0, 0], ["Ru", "2c", 0.5, 0.5, 0], ["H", "2d", 0.5, 0, 0.5], ["H", "8l", 0, 0.24, 0.3368]], "relaxed_in": "r²SCAN", "before_relaxation": {"source": "a calculated one from the Alexandria database", "space_group": "Immm", "cell": {"a": 3.693, "b": 5.181, "c": 6.896}, "sites": [["La", "2a", 0, 0, 0], ["Ru", "2c", 0.5, 0.5, 0], ["H", "2d", 0.5, 0, 0.5], ["H", "8l", 0, 0.243, 0.334]]}}, "values": {"formation_energy_eV_per_atom": -0.461, "energy_above_hull_meV_per_atom": 44, "cohesive_energy_eV_per_atom": 3.59, "band_gap_eV": 0.54, "gap_is_direct": false, "least_direct_gap_eV": 0.94, "density_g_per_cm3": 6.05, "volume_Å3_per_atom": 9.61, "magnetic_order": "none", "dimensions_of_bonding": 3, "is_polar": false, "nearest_neighbours_Å": {"Ru–H": 1.69, "La–H": 2.56}, "neighbours": {"La": "14 H (8 at 2.56, 2 at 2.59 and 4 at 2.67 Å), 6 Ru (4 at 3.19 and 2 at 3.50 Å) and 2 La at 3.71 Å", "Ru": "6 H (4 at 1.69 and 2 at 1.85 Å) and 6 La (4 at 3.19 and 2 at 3.50 Å) [RuH₆ octahedron, angles 85 to 95°]", "H1": "2 Ru at 1.85 Å (180° apart) and 2 La at 2.59 Å", "H2": "1 Ru at 1.69 Å and 3 La (2 at 2.56 and 1 at 2.67 Å)"}, "shortest_distances_of_other_pairs_Å": {"Ru–Ru": 3.71}, "lowest_mixture_of_other_formulas": [{"formula": "LaRuH4", "space_group": "Ama2", "share_of_atoms": 0.857, "formation_energy_eV_per_atom": -0.551, "structure_is_from": "our own calculations"}, {"formula": "H2", "share_of_atoms": 0.143}], "energy_above_that_mixture_meV_per_atom": 11}, "notes_on_the_results": {"notes": ["With a gap as narrow as this crystal's, r²SCAN can put the wrong valley lowest, as it does in Ge.", "Through its 14 H, La shares faces with 2 La and 4 Ru, edges with 8 La and 2 Ru, and corners with 2 La. Through its 6 H, Ru shares faces with 4 La, edges with 2 La, and corners with 2 Ru (Ru–H–Ru 180°).", "The crystal lies 44 meV per atom above another structure of this formula, one built by analogy with a form of LaMgH₅, in space group P2_1/m. That structure has a formation energy of −0.505 eV per atom and 9.5 Å³ per atom, and is listed with 14 atoms in its primitive cell. On its own mesh of k-points, that structure's gap is zero in r²SCAN.", "The relaxed crystal is itself among the listed phases, one from Alexandria.", "No moments survive from a start with parallel spins.", "The band gap is indirect, from the zone-boundary point k = (0, 0, 1) to the zone-boundary point k = (0.5, 0.5, 0). The least direct gap lies at the zone-boundary point k = (0.5, 0.5, 0.5). Here k is in the reciprocal axes of the conventional cell.", "At its size, the gap in r²SCAN is typically 20 to 40% too narrow, by our tests, and can be under half the real one."]}, "run_times": {"relaxation_and_ground_state": ["The learned potential PET-MAD, first guess at the structure, which DFT may not use (7 atoms): 16 s on 4 vCPUs (AMD EPYC).", "r²SCAN single point, 3 runs (7 atoms): from 7 s (144 k-points, spin-polarised) to 11 s (600 k-points) on 4 vCPUs (Intel Xeon), summing to 28 s.", "r²SCAN relaxation (7 atoms, 288 k-points, 6 steps): 14 s on 4 vCPUs (Intel Xeon).", "r²SCAN single point with band energies, 2 runs (7 atoms, 360 k-points): 9 s (bands at 44 k-points) and 15 s (bands at 287 k-points) on 4 vCPUs (Intel Xeon).", "Together these used 5.5 vCPU-minutes."]}}